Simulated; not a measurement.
{"formula": "Ti2Ni3PdAl2", "space_group": "P-4m2", "property": "electric field gradients and quadrupole couplings", "method": {"name": "r²SCAN", "program": "our DFT code", "known_error": "In our tests on 74 crystals, 83 quadrupole couplings of various elements lay typically 10% from the measured ones, and within 25% four times in five, though small ones can be far off."}, "notes": ["The gradients are for atoms at rest. Vzz is the tensor's principal value of largest size. A coupling is the size of eQVzz/h, for the isotope's tabulated quadrupole moment Q (Stone, IAEA, INDC(NDS)-0833, 2021). A site's number counts its element's sites in the structure's order.", "The gradient at Pd is what is left of large parts that cancel. In our repeats of gradients over 0.3 × 10²¹ V/m² that passed our other checks, our DFT code's and VASP's sizes differed by over a quarter at 3 of 36 sites of Pd and 12 of 55 of Pt."], "caution": "Some of these results are doubtful; see the notes after them.", "values": {"sites": {"Ti": {"Vzz_1e21_V_per_m2": -0.33, "asymmetry": 0.16, "isotope": "49Ti", "quadrupole_coupling_size_MHz": 1.99, "highest_NQR_line_MHz": 0.424}, "Ni1": {"Vzz_1e21_V_per_m2": 0.5, "asymmetry": 0.0, "isotope": "61Ni", "quadrupole_coupling_size_MHz": 1.96, "highest_NQR_line_MHz": 0.98}, "Ni2": {"Vzz_1e21_V_per_m2": null}, "Ni3": {"Vzz_1e21_V_per_m2": -0.62, "asymmetry": 0.0, "isotope": "61Ni", "quadrupole_coupling_size_MHz": 2.42, "highest_NQR_line_MHz": 1.21}, "Pd": {"Vzz_1e21_V_per_m2": 0.18, "asymmetry": 0.0, "isotope": "105Pd", "quadrupole_coupling_size_MHz": 2.87, "highest_NQR_line_MHz": 0.861}, "Al": {"Vzz_1e21_V_per_m2": -0.11, "asymmetry": 0.8, "Vzz_axis": "at right angles to c", "isotope": "27Al", "quadrupole_coupling_size_MHz": 0.389, "highest_NQR_line_MHz": 0.106}}}, "structure": {"cell": {"a": 4.18, "c": 6.023}, "sites": [["Ti", "2g", 0, 0.5, 0.236], ["Ni", "1a", 0, 0, 0], ["Ni", "1b", 0.5, 0.5, 0], ["Ni", "1c", 0.5, 0.5, 0.5], ["Pd", "1d", 0, 0, 0.5], ["Al", "2g", 0, 0.5, 0.7558]], "relaxed_in": "r²SCAN", "starting_structure": "a calculated one from the Open Quantum Materials Database"}, "ground_state": {"method": "r²SCAN", "program": "our DFT code", "energy_above_hull_meV_per_atom": 22, "magnetic_order": "none"}, "notes_on_the_results": {"notes": ["In 10²¹ V/m², Vzz comes out as −0.09 (asymmetry 0.00) at Ni2. That isn't given as a value, since it changes much with the k-points.", "By Löwdin's projections, Al's p orbital along the axis of Vzz holds 0.93 electrons, and the two across it 0.94 each on average. These counts move charge from anions to cations, so they compare only between sites with like neighbours, and to about 0.03 electron. In our tests an imbalance of under 0.2 electron followed the gradient poorly.", "The gradient at Ni1 and Ni3 is less sure than the known error says. In our repeats of gradients over 0.3 × 10²¹ V/m² that passed our other checks, our DFT code's and VASP's sizes differed by over a quarter at 17 of 48 sites of Ni and 12 of 44 of Ir, against 4% of all others.", "At Ti, Ni1, Ni3 and Pd, a coarser mesh of k-points may change the gradient by up to a quarter, or by 0.04 × 10²¹ V/m² where it is small."]}, "run_times": {"this_property": ["Our DFT code, r²SCAN single point with electric field gradients (8 atoms, 3,600 k-points): 25 s on 16 vCPUs (AMD EPYC).", "Our DFT code, r²SCAN single point with electric field gradients (8 atoms, 1,694 k-points): 35 s on 4 vCPUs (AMD EPYC).", "Our DFT code, r²SCAN single point (8 atoms, 810 k-points): 29 s on 4 vCPUs (AMD EPYC).", "Together these used 11 vCPU-minutes."]}}